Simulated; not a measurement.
{"formula": "YRhIrGe2", "space_group": "I-4m2", "property": "electric field gradients and quadrupole couplings", "method": {"name": "r²SCAN", "program": "dft", "known_error": "These runs use's own PAW data, which differ from the ground state's."}, "notes": ["The gradients are for atoms at rest. Vzz is the tensor's principal value of largest size. A coupling is the size of eQVzz/h, for the isotope's tabulated quadrupole moment Q (Stone, IAEA, INDC(NDS)-0833, 2021).", "Spin–orbit coupling is left out, which can move the gradients at and beside Ir. In our tests it moved some heavy elements' by next to nothing, and Bi's in Bi₂Se₃ by over half."], "caution": "Some of these results are doubtful; see the notes after them.", "values": {"sites": {"Y": {"Vzz_1e21_V_per_m2": -3.66, "asymmetry": 0.0}, "Rh": {"Vzz_1e21_V_per_m2": -2.46, "asymmetry": 0.0}, "Ir": {"Vzz_1e21_V_per_m2": -3.43, "asymmetry": 0.0, "Vzz_axis": "along c", "isotope": "191Ir", "quadrupole_coupling_size_MHz": 67.7, "highest_NQR_line_MHz": 33.9}, "Ge": {"Vzz_1e21_V_per_m2": 3.37, "asymmetry": 0.44, "isotope": "73Ge", "quadrupole_coupling_size_MHz": 16.0, "highest_NQR_line_MHz": 2.62}}}, "structure": {"cell": {"a": 4.12, "c": 10.286}, "sites": [["Y", "2a", 0, 0, 0], ["Rh", "2c", 0, 0.5, 0.25], ["Ir", "2d", 0, 0.5, 0.75], ["Ge", "4e", 0, 0, 0.3783]], "relaxed_in": "r²SCAN", "starting_structure": "a calculated one from the Alexandria database"}, "ground_state": {"method": "r²SCAN", "program": "dft", "energy_above_hull_meV_per_atom": 3, "magnetic_order": "none"}, "notes_on_the_results": {"notes": ["By Löwdin's projections in the DFT code, Ir's d orbitals hold 8.10 electrons, and dxy + dx²−y² − (dxz + dyz)/2 − dz² is −0.11, with z along the axis of Vzz. These counts move charge from anions to cations, so they compare only between sites with like neighbours, and to about 0.03 electron. A positive imbalance makes Vzz more positive, but uneven p orbitals, which aren't counted, often outweigh it.", "The gradient at Ir is less sure than the known error says.", "At Y, Rh and Ge, a coarser mesh of k-points may change the gradient by up to a quarter, or by 0.04 × 10²¹ V/m² where it is small."]}, "run_times": {"this_property": ["r²SCAN single point with electric field gradients (5 atoms, 4,608 k-points): 4.7 min on 4 vCPUs (Intel Xeon).", "r²SCAN single point with electric field gradients on a coarser k-mesh as a check (5 atoms, 2,048 k-points): 18 s on 4 vCPUs (Intel Xeon).", "r²SCAN single point (5 atoms, 972 k-points): 18 s on 4 vCPUs (AMD EPYC).", "Together these used 21 vCPU-minutes."]}}